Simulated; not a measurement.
{"formula": "Y6GaTe5", "space_group": "C2/m", "property": "relaxed structure and formation energy", "method": {"name": "r²SCAN+rVV10", "program": "dft"}, "notes": ["A learned potential took the relaxation's first steps, and DFT finished it. No distortion of lower symmetry was looked for, except any that an order of spins or orbitals brings, so the crystal may be unstable against one.", "The values with spin–orbit coupling rest on a further run, with no atom moved. All the others leave it out.", "The hull is built from a list of measured and predicted phases of these elements, in the same method. Most of those were relaxed by a learned potential and then loosely by DFT, which in a few left the potential's cell as it was.", "In our tests the cohesive energies of 22 transition metals missed by 0.4 eV per atom on average, and a compound carries its elements' errors in proportion.", "The states at the Fermi level are averaged over about 0.1 eV.", "A label such as Y1 counts that element's sites, in the structure's order.", "The formation energy is relative to hcp Y (ferromagnetic in r²SCAN+rVV10, unlike the real metal; the moments lower that metal by about 40 meV per Y atom), α-Ga and trigonal Te.", "Our list of phases has no other structure of this formula, so none was compared."], "values": {"formation_energy_eV_per_atom": -1.497, "energy_above_hull_meV_per_atom": 0, "cohesive_energy_eV_per_atom": 4.97, "band_gap_eV": 0.0, "states_at_fermi_level_per_eV_per_atom": 0.43, "unenhanced_sommerfeld_coefficient_mJ_per_K2_per_mol_of_atoms": 1.0, "density_g_per_cm3": 5.99, "volume_Å3_per_atom": 28.65, "magnetic_order": "none", "formation_energy_with_spin_orbit_eV_per_atom": -1.49, "band_gap_with_spin_orbit_eV": 0.0, "states_at_fermi_level_with_spin_orbit_per_eV_per_atom": 0.43, "dimensions_of_bonding": 3, "is_polar": false, "nearest_neighbours_Å": {"Y–Ga": 2.84, "Y–Te": 3.07}, "neighbours": {"Y1": "1 Ga at 2.85 Å and 5 Te (2 at 3.08, 2 at 3.11 and 1 at 3.27 Å)", "Y2": "1 Ga at 2.84 Å and 5 Te (3 at 3.07, 1 at 3.08 and 1 at 3.20 Å)", "Ga": "6 Y (4 at 2.84 and 2 at 2.85 Å) [octahedron]", "Te1": "6 Y (4 at 3.07 and 2 at 3.27 Å)", "Te2": "6 Y (2 at 3.07 and 4 at 3.08 Å)", "Te3": "6 Y (2 at 3.07, 2 at 3.11 and 2 at 3.20 Å)"}, "shortest_distances_of_other_pairs_Å": {"Y–Y": 4.0}, "lowest_mixture_of_other_formulas": [{"formula": "Y5GaTe4", "space_group": "I4/m", "share_of_atoms": 0.833, "formation_energy_eV_per_atom": -1.463, "structure_is_from": "Alexandria"}, {"formula": "YTe", "space_group": "P6_3/mmc", "share_of_atoms": 0.167, "formation_energy_eV_per_atom": -1.578, "structure_is_by_analogy": true}], "energy_above_that_mixture_meV_per_atom": -15}, "structure": {"cell": {"a": 7.507, "b": 12.948, "c": 7.498, "beta": 109.34}, "sites": [["Y", "4i", 0.2271, 0, 0.7612], ["Y", "8j", 0.2311, 0.1547, 0.2319], ["Ga", "2a", 0, 0, 0], ["Te", "2d", 0, 0.5, 0.5], ["Te", "4g", 0, 0.3355, 0], ["Te", "4h", 0, 0.1756, 0.5]], "relaxed_in": "r²SCAN+rVV10", "before_relaxation": {"source": "a calculated one from the Alexandria database", "space_group": "C2/m", "cell": {"a": 7.556, "b": 13.033, "c": 7.535, "beta": 109.37}, "sites": [["Y", "4i", 0.2266, 0, 0.7602], ["Y", "8j", 0.231, 0.1549, 0.2321], ["Ga", "2a", 0, 0, 0], ["Te", "2d", 0, 0.5, 0.5], ["Te", "4g", 0, 0.3357, 0], ["Te", "4h", 0, 0.1758, 0.5]]}}, "notes_on_the_results": {"notes": ["Through its 5 Te, each Y shares edges with 8 Y, and corners with 9 Y (Y–Te–Y 80 to 180°). That count leaves out Ga.", "The YTe in the mixture lies 35 meV per atom below a measured form, which is in space group Fm-3m (COD 9008769).", "The relaxed crystal is itself among the listed phases, one from Alexandria.", "No lower state came from starting with parallel spins."], "on_the_method": {"known_error": "On compounds with a large volume per atom in our tests, it missed measured formation enthalpies by 0.06 eV per atom and volumes by 1.7% on average. Its competing phases and elements may have used any of our builds. Put on one zero, their energies agreed within 0.13 meV per atom in nine of ten, but about one magnetic run in fifty ended in another state."}}, "run_times": {"relaxation_and_ground_state": ["The learned potential PET-MAD, first guess at the structure, which DFT may not use (12 atoms): 10 s on 4 vCPUs (Intel Xeon).", "r²SCAN+rVV10 single point (12 atoms, 3×3×3 k-mesh, spin-polarised): 25 s on 4 vCPUs (AMD EPYC).", "r²SCAN+rVV10 single point, 4 runs (12 atoms): from 8 s (96 k-points, light settings) to 14 s (256 k-points) on 16 vCPUs (AMD EPYC), summing to 47 s.", "r²SCAN+rVV10 relaxation (12 atoms, 5×5×5 k-mesh, 4 steps): 16 s on 16 vCPUs (AMD EPYC).", "r²SCAN+rVV10 single point with band energies (12 atoms, 135 k-points, bands at 211 k-points): 20 s on 16 vCPUs (AMD EPYC).", "r²SCAN+rVV10 single point with density of states (12 atoms, 63 k-points, 504-point k-mesh for the density of states): 12 s on 16 vCPUs (AMD EPYC).", "r²SCAN+rVV10+SOC single point with density of states (12 atoms, 63 k-points, 504-point k-mesh for the density of states): 59 s on 16 vCPUs (AMD EPYC).", "Together these used 43 vCPU-minutes."]}}